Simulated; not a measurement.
{"material": "amorphous SiO₂/largely crystalline HfO₂ with an oxide layer of 50% B and 50% Lu", "family": "dipole layers between amorphous silica and largely crystalline hafnia", "design": {"dopant": "B", "codopant": "Lu", "share": 50}, "added_cations_1e14_per_cm2": {"B": 3.63, "Lu": 3.63}, "method": "Learned potentials made this structure. NEP89 quenched the two films, and PET-MAD relaxed them, and then, with every mass set to 25 u, melted the middle of the stack at 5000 K, held it at 3200 K for 4.5 ps, cooled it to 1400 K in 9 ps and then to 100 K, and relaxed it. r²SCAN at 500 eV (PAW, Γ point, dipole correction) then relaxed it for up to 12 steps, towards 0.12 eV/Å. Atoms tagged 0 stayed where the potentials put them, and those tagged 2 moved as one body. The undoped stacks' and crystalline oxides' values were calculated beforehand in the DFT code, with the same PAW files. A threshold shift is the vacuum step of a blank, which is the same stack with a layer of HfO₂, less this stack's.", "check_against_measurements": "This method missed its check: for six elements, differences between mean shifts were 0.32 V off, where 0.25 was allowed and predicting no change gives 0.44. That supports a large change's direction, and not its size. The other quantities are unchecked. No measured shift was compared for B. No measured shift was compared for Lu.", "limits": "There is no silicon channel, gate metal or fixed charge, and the layer was put at the interface by hand. The potentials have no explicit long-range electrostatics. PET-MAD's energies favour large dipoles more than r²SCAN's do, so it probably exaggerates differences between layers. The slab's free faces can set its gap. The melt's height is fixed by an assumed volume for each oxide, which the added thickness mostly repeats.", "note": "This is one small glass. Its step scatters from glass to glass by 0.6 to 1.2 V, depending on the layer, so only the mean of many is a prediction. A state's shares are as the DFT code divides it among the atoms, and another division would give other shares.", "zero_of_the_shifts": "The blank only adds HfO₂ to HfO₂, which should shift nothing, yet its vacuum step lies 0.26 ± 0.05 V from that of the stack with no layer, for an unknown cause. So the zero of these shifts is unsure by about that much, and those from the blank were mostly more negative than the measured ones. This layer's mean shift is negative from the blank and positive from the stack with no layer, so the calculation doesn't show which way it moves a threshold.", "threshold_shift_of_all_cells_V": {"mean": -0.141, "standard_error": 0.079, "cells": 125, "mean_from_the_stack_with_no_layer": 0.133}, "r2SCAN": {"vacuum_step_hafnia_less_silica_eV": -1.262, "slab_gap_eV": 3.913, "highest_filled_state_shares": {"Si": 0.0, "O": 0.95, "Hf": 0.05, "Lu": 0.0, "B": 0.0}, "lowest_empty_state_shares": {"Si": 0.0, "O": 0.43, "Hf": 0.56, "Lu": 0.0, "B": 0.0}, "threshold_shift_V": -0.365, "largest_force_left_eV_per_angstrom": 0.107, "dopants": {"B": {"effective_coordination_number": 2.95, "oxygen_bond_angstrom": 1.369, "share_of_its_oxygens_on_Si": 0.0, "share_of_its_oxygens_on_Hf": 0.8}, "Lu": {"effective_coordination_number": 5.2, "oxygen_bond_angstrom": 2.19, "share_of_its_oxygens_on_Si": 0.39, "share_of_its_oxygens_on_Hf": 0.61}}, "Si_O_Si_bridges": 44, "oxygens_on_one_Si": 8, "O_O_bonds": 0}, "structure_from_the_learned_potentials": {"cell_angstrom": [10.5, 10.5, 29.0], "elements": "Si Si O O Si O O Si O Si Si Si O O O O Si Si O O O O Si O O O O O Si O Si O O O O O Si O Si O Si O O O O O O O O O Si O Si Si Si Si O Si O O O O O Si Si O O O O O O Si O O O O O O Hf O O O O O Hf O O Hf O Hf O O Hf O O O Hf Hf O Hf Hf O O Hf O O O O Hf Hf O Hf Hf Hf O O O O Hf O O O O O O O Hf O Hf Hf O O Hf O O O O Hf Hf Hf O Hf O O O Lu O O B Lu B Lu O Lu O O O B O O O B O O", "tags": "10011110111001011101001010100101101010011100011111101000111000010011101011221221211222222111112112122221121222212121111222111111212221212121112211111111111111111111", "positions_angstrom": [[5.679, 4.692, 14.183], [10.06, 7.42, 6.407], [2.42, 7.739, 7.546], [3.956, 8.263, 9.889], [7.816, 7.868, 12.391], [0.688, 3.441, 9.603], [6.273, 5.551, 10.225], [6.4, 3.985, 6.954], [5.654, 0.032, 10.842], [2.482, 1.452, 12.151], [8.316, 2.306, 11.598], [7.18, 6.887, 6.101], [9.618, 8.591, 7.459], [4.063, 1.276, 12.532], [2.889, 2.609, 8.47], [0.412, 9.668, 9.994], [0.59, 3.427, 11.219], [7.547, 4.694, 9.688], [6.654, 5.325, 6.011], [0.158, 4.904, 11.713], [2.307, 5.9, 5.75], [6.117, 7.909, 5.371], [5.006, 5.145, 11.16], [0.992, 3.598, 6.944], [4.12, 4.219, 10.16], [8.722, 7.001, 5.542], [7.276, 4.783, 14.632], [6.251, 1.048, 8.518], [8.091, 9.01, 7.824], [5.414, 4.502, 12.602], [3.432, 8.661, 8.396], [2.24, 0.78, 10.697], [1.705, 0.735, 13.391], [0.709, 1.144, 8.391], [7.659, 3.491, 10.725], [4.889, 4.062, 7.523], [9.667, 6.0, 11.053], [2.571, 5.163, 8.224], [4.986, 8.916, 5.996], [10.487, 7.258, 10.531], [1.544, 0.141, 9.377], [8.51, 6.409, 12.134], [0.806, 8.001, 5.503], [0.138, 6.085, 7.168], [6.625, 2.439, 6.373], [7.596, 7.93, 14.032], [8.022, 1.026, 10.666], [2.007, 3.217, 15.525], [9.948, 2.382, 11.684], [8.929, 5.49, 9.724], [4.746, 7.999, 11.29], [2.778, 10.134, 8.389], [10.463, 8.711, 11.234], [1.266, 2.675, 8.279], [3.678, 4.028, 8.59], [6.469, 0.862, 6.893], [4.242, 6.501, 11.637], [5.14, 0.059, 12.388], [7.713, 2.353, 13.054], [7.447, 4.266, 8.153], [7.717, 10.283, 6.837], [4.834, 8.659, 7.602], [3.55, 8.438, 5.309], [6.888, 0.285, 9.824], [1.484, 5.181, 6.999], [7.299, 7.582, 7.587], [1.96, 2.989, 11.993], [7.654, 9.446, 9.306], [8.93, 8.944, 11.851], [5.354, 0.035, 5.968], [4.176, 9.135, 12.365], [2.321, 7.546, 5.931], [3.596, 6.113, 17.538], [7.604, 4.526, 19.984], [3.654, 4.335, 23.64], [6.1, 7.83, 23.688], [7.818, 2.583, 17.291], [6.42, 6.078, 21.876], [7.536, 0.83, 22.156], [9.134, 7.152, 16.327], [3.699, 6.074, 21.679], [3.197, 9.0, 17.7], [4.963, 7.594, 19.482], [8.953, 9.577, 21.679], [7.537, 4.329, 22.162], [8.907, 7.83, 23.636], [3.653, 0.83, 23.631], [2.288, 7.827, 22.157], [6.095, 0.825, 23.68], [1.211, 1.893, 18.908], [10.358, 9.088, 18.75], [10.209, 3.291, 15.181], [8.583, 9.475, 19.44], [5.086, 3.426, 14.976], [8.901, 0.832, 23.632], [5.673, 0.386, 16.317], [4.279, 7.451, 16.245], [10.201, 6.077, 23.265], [7.651, 7.786, 19.954], [2.288, 4.329, 22.162], [4.953, 9.576, 23.259], [6.418, 2.58, 21.873], [1.173, 9.578, 21.877], [7.34, 6.556, 15.706], [8.93, 0.718, 15.152], [6.099, 4.325, 23.691], [4.188, 9.292, 15.218], [8.947, 2.583, 21.679], [4.95, 6.076, 23.267], [2.285, 0.83, 22.16], [3.698, 2.586, 21.681], [6.53, 6.17, 19.392], [7.54, 7.827, 22.161], [4.155, 2.97, 19.61], [1.169, 6.077, 21.87], [0.956, 9.503, 15.441], [0.917, 7.041, 16.832], [7.737, 9.974, 17.676], [8.679, 3.992, 18.414], [8.905, 4.335, 23.637], [3.701, 9.575, 21.675], [1.168, 2.578, 21.87], [2.36, 0.687, 20.005], [6.206, 7.991, 16.454], [2.526, 4.287, 20.048], [2.43, 7.87, 20.031], [3.909, 9.388, 19.605], [9.959, 5.358, 17.701], [10.2, 9.577, 23.266], [3.32, 6.126, 19.516], [0.85, 7.826, 23.687], [0.844, 0.83, 23.689], [4.95, 2.578, 23.266], [2.752, 2.826, 18.108], [0.848, 4.326, 23.687], [10.091, 2.885, 19.128], [3.657, 7.828, 23.63], [6.621, 1.087, 18.164], [10.199, 2.578, 23.264], [3.837, 2.746, 16.336], [7.682, 0.758, 19.913], [1.22, 9.214, 17.35], [6.424, 9.576, 21.868], [8.947, 6.08, 21.679], [1.003, 8.655, 12.422], [2.329, 9.128, 13.834], [6.371, 8.007, 11.596], [4.974, 0.592, 19.327], [4.447, 0.004, 15.797], [8.157, 2.713, 15.006], [10.083, 6.478, 16.994], [7.319, 9.817, 15.235], [0.892, 0.761, 17.356], [0.528, 1.125, 15.183], [0.958, 5.346, 15.201], [4.981, 4.812, 19.643], [2.527, 7.182, 15.097], [1.527, 6.48, 15.676], [5.222, 2.717, 17.875], [3.416, 0.903, 15.836], [7.181, 5.624, 17.591], [0.891, 3.972, 15.308], [6.209, 10.464, 13.546], [5.206, 6.1, 14.927]]}, "structure_after_r2SCAN": {"cell_angstrom": [10.5, 10.5, 29.0], "elements": "Si Si O O Si O O Si O Si Si Si O O O O Si Si O O O O Si O O O O O Si O Si O O O O O Si O Si O Si O O O O O O O O O Si O Si Si Si Si O Si O O O O O Si Si O O O O O O Si O O O O O O Hf O O O O O Hf O O Hf O Hf O O Hf O O O Hf Hf O Hf Hf O O Hf O O O O Hf Hf O Hf Hf Hf O O O O Hf O O O O O O O Hf O Hf Hf O O Hf O O O O Hf Hf Hf O Hf O O O Lu O O B Lu B Lu O Lu O O O B O O O B O O", "tags": "10011110111001011101001010100101101010011100011111101000111000010011101011221221211222222111112112122221121222212121111222111111212221212121112211111111111111111111", "positions_angstrom": [[5.672, 4.696, 14.075], [10.06, 7.42, 6.407], [2.42, 7.739, 7.546], [3.953, 8.272, 9.879], [7.812, 7.889, 12.319], [0.672, 3.439, 9.593], [6.266, 5.609, 10.156], [6.4, 3.985, 6.954], [5.718, 0.093, 10.84], [2.501, 1.503, 12.1], [8.322, 2.348, 11.536], [7.18, 6.887, 6.101], [9.618, 8.591, 7.459], [4.08, 1.333, 12.487], [2.889, 2.609, 8.47], [0.412, 9.712, 9.989], [0.588, 3.465, 11.208], [7.561, 4.763, 9.658], [6.654, 5.325, 6.011], [0.163, 4.956, 11.652], [2.307, 5.9, 5.75], [6.117, 7.909, 5.371], [5.012, 5.19, 11.101], [0.992, 3.598, 6.944], [4.121, 4.237, 10.142], [8.722, 7.001, 5.542], [7.264, 4.782, 14.521], [6.251, 1.048, 8.518], [8.091, 9.01, 7.824], [5.441, 4.499, 12.499], [3.432, 8.661, 8.396], [2.268, 0.828, 10.654], [1.705, 0.76, 13.301], [0.709, 1.144, 8.391], [7.711, 3.589, 10.717], [4.889, 4.062, 7.523], [9.679, 6.045, 10.976], [2.571, 5.163, 8.224], [4.986, 8.916, 5.996], [10.502, 7.301, 10.463], [1.555, 0.156, 9.366], [8.512, 6.44, 12.051], [0.806, 8.001, 5.503], [0.138, 6.085, 7.168], [6.625, 2.439, 6.373], [7.584, 7.929, 13.948], [8.102, 1.102, 10.539], [1.947, 3.212, 15.379], [9.946, 2.444, 11.725], [8.939, 5.564, 9.641], [4.747, 8.023, 11.269], [2.778, 10.134, 8.389], [10.446, 8.736, 11.194], [1.266, 2.675, 8.279], [3.678, 4.028, 8.59], [6.469, 0.862, 6.893], [4.246, 6.527, 11.624], [5.153, 0.109, 12.359], [7.613, 2.315, 12.94], [7.447, 4.266, 8.153], [7.717, 10.283, 6.837], [4.834, 8.659, 7.602], [3.55, 8.438, 5.309], [6.932, 0.309, 9.804], [1.484, 5.181, 6.999], [7.299, 7.582, 7.587], [1.973, 3.041, 11.963], [7.66, 9.446, 9.305], [8.912, 8.978, 11.792], [5.354, 0.035, 5.968], [4.18, 9.192, 12.304], [2.321, 7.546, 5.931], [3.497, 6.048, 17.331], [7.53, 4.438, 19.779], [3.596, 4.253, 23.419], [6.042, 7.747, 23.467], [7.777, 2.565, 17.122], [6.361, 5.995, 21.655], [7.478, 0.747, 21.935], [9.069, 7.23, 16.232], [3.64, 5.992, 21.459], [3.167, 8.974, 17.512], [4.888, 7.514, 19.265], [8.895, 9.495, 21.458], [7.479, 4.246, 21.941], [8.849, 7.748, 23.416], [3.595, 0.748, 23.41], [2.23, 7.744, 21.936], [6.036, 0.743, 23.46], [1.17, 1.934, 18.816], [10.3, 9.017, 18.596], [10.152, 3.333, 15.038], [8.526, 9.398, 19.247], [5.056, 3.436, 14.851], [8.843, 0.749, 23.411], [5.664, 0.345, 16.189], [4.234, 7.43, 16.104], [10.143, 5.995, 23.044], [7.578, 7.718, 19.749], [2.23, 4.246, 21.941], [4.895, 9.493, 23.038], [6.36, 2.497, 21.652], [1.115, 9.496, 21.657], [7.305, 6.552, 15.596], [8.923, 0.733, 15.029], [6.04, 4.242, 23.47], [4.198, 9.259, 15.085], [8.889, 2.5, 21.458], [4.892, 5.994, 23.046], [2.226, 0.747, 21.939], [3.64, 2.503, 21.46], [6.45, 6.1, 19.218], [7.481, 7.745, 21.94], [4.131, 2.889, 19.405], [1.111, 5.995, 21.65], [0.929, 9.543, 15.336], [0.869, 7.079, 16.655], [7.716, 9.944, 17.488], [8.633, 4.008, 18.208], [8.847, 4.253, 23.416], [3.643, 9.493, 21.454], [1.11, 2.496, 21.649], [2.296, 0.599, 19.798], [6.156, 7.944, 16.378], [2.44, 4.189, 19.831], [2.375, 7.81, 19.809], [3.878, 9.33, 19.404], [9.925, 5.39, 17.526], [10.142, 9.494, 23.046], [3.231, 6.046, 19.302], [0.792, 7.743, 23.466], [0.786, 0.747, 23.468], [4.892, 2.496, 23.045], [2.73, 2.742, 17.924], [0.79, 4.243, 23.467], [10.032, 2.91, 18.942], [3.599, 7.746, 23.409], [6.598, 1.061, 17.99], [10.141, 2.496, 23.043], [3.783, 2.727, 16.162], [7.639, 0.689, 19.728], [1.186, 9.25, 17.232], [6.366, 9.494, 21.647], [8.889, 5.997, 21.458], [0.966, 8.652, 12.393], [2.325, 9.159, 13.756], [6.37, 8.034, 11.541], [4.935, 0.558, 19.155], [4.45, -0.025, 15.648], [8.118, 2.705, 14.877], [10.04, 6.53, 16.848], [7.365, 9.79, 15.168], [0.829, 0.79, 17.271], [0.507, 1.153, 15.083], [0.935, 5.36, 15.047], [4.9, 4.75, 19.434], [2.492, 7.193, 14.93], [1.489, 6.501, 15.518], [5.192, 2.671, 17.685], [3.417, 0.88, 15.663], [7.148, 5.569, 17.429], [0.845, 3.995, 15.158], [6.204, 10.478, 13.521], [5.188, 6.106, 14.779]]}, "run_times": ["melt and quench of 2 cells with the learned potential PET-MAD, 64 runs (164 atoms): 3,859 to 5,714 s each on 4 vCPUs (AMD EPYC, Intel Xeon).", "r²SCAN relaxation, 127 runs (164 atoms): 118 to 786 s each on 16 vCPUs (AMD EPYC, Intel Xeon).", "HSE06 single point, 4 runs (164 atoms): 453 to 815 s each on 16 vCPUs (AMD EPYC, Intel Xeon)."]}